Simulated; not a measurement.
{"series": "XPS lines: Impurities in place of O at interface 1, in a stack of monoclinic HfO₂(010) between Pt(111) electrodes, by the element", "what_changes": "the element. The atom with the hole differs too, as each member says", "about": "These values are gathered from the members' own records, and the series may have further members that aren't given here. A pair of members is compared in the methods that have both. The methods disagree on it if two put it in opposite orders, each by more than any stated margin, and it's otherwise too close to tell if one is within that margin. Signs are counted likewise. A percentage is null where the mean size is within the margin. Agreement between methods doesn't show that they're right.", "quantities": [{"quantity": "the change that the defect makes in an atom's Hf 4f binding energy, in eV", "methods_and_checks": ["XPS binding energies by ΔSCF in VASP 6.6.1, with plane waves to 420 eV and PAW potentials, in the meta-GGA r²SCAN, the meta-GGA LAK and the GGA PBEsol, each self-consistent. A binding energy is the total energy with one core electron taken from one atom, less the ground state's, with the atoms held. The valence electrons relax about the hole. The hole is spherical and has no spin, and the other core electrons are frozen, so there are no multiplets, spin–orbit splittings, satellites or widths. The structures were relaxed beforehand in our DFT code's r²SCAN. The runs have the one k-point (¼, ¼, 0), 0.2 eV of Gaussian smearing and no spin. The electron goes to the Fermi level, so the cell stays neutral. The hole's periodic images are removed by this study's own model of a Gaussian charge between grounded plates, with the oxide's calculated optical permittivity. The metal's electrons screen the hole, partly on its own atom, whose gain is counted in the bands within about 1 eV of the Fermi level. Holes are made only in the metal and within about 5.5 Å of it, since in so small a cell a further one and its images can pull the oxide's conduction band down to the Fermi level. The defect has the lowest form that a search found near its site, from starts that were built by rule or proposed by learned potentials. It's named as it was built, and its bonds show what it became. Only a few of the added and near atoms have a hole. Most near ones were picked for a bond to an added atom or for the largest change of their potential in our DFT code, so they aren't typical. The Fermi level sets its charge. Its own images are removed by that model too, with the static permittivity and a charge that is fitted to the far atoms' levels. Each binding energy is calculated as a difference from the same line in a gas. A shift uses no measured value. Against measurements, this study's HSE06 values (r²SCAN's at metals) were off on average by 0.32 eV (28.4%) in 55 shifts of atoms at interfaces or defects (with the right sign in 50 of the 51 of 0.3 eV or more), 0.33 eV (12.1%) in 16 shifts between layers (with the right sign in 16 of the 16 of 0.3 eV or more) and 0.42 eV (42% of a typical shift of 1 eV) in 38 lines counted from another element's or from a metal's Fermi level. Our marks are 25% with nine right signs in ten for each of the first two groups, and 0.5 eV for the third. By those, the first misses. Without GeO₂'s values, whose miss led us to change Ge's PAW file, the first group was 0.29 eV (26.6%) off, and the first misses. 49 more measured values have no calculated one. A measured peak's assignment to a bonding is itself often inferred, and some were measured on another shell, as Ga's and Ge's 3d. As a test of the frozen core, HSE06's shifts between gas molecules were set against all-electron ΔSCF in PySCF: Hf 4f was, on average over 3 shifts, 0.29 eV (21%) too large. Each value is one atom's, in one small model, and atoms of one bonding differ by a few tenths of an eV in a glass. The core is frozen but for the hole."], "members": [{"member": "C in place of O (built at O85), 1.3 Å outside the electrode's outer plane at interface 1: Hf93, 3.6 Å from the defect's centre, with bonds to five O and two Pt", "note": "With the defect, C249 lies 1.4 Å from the site of O85, on which it was put.", "r²SCAN": 0.15, "LAK": 0.14, "PBEsol": 0.16}, {"member": "F in place of O (built at O85), 2.4 Å into the monoclinic HfO₂(010) from the electrode's outer plane at interface 1: Hf93, bonded to the added F, with bonds to five O, one F and one Pt", "r²SCAN": 0.37, "LAK": 0.38, "PBEsol": 0.34}, {"member": "H in place of O (built at O85), 1.7 Å into the monoclinic HfO₂(010) from the electrode's outer plane at interface 1: Hf93, bonded to the added H, with bonds to five O, one H and one Pt", "r²SCAN": 0.2, "LAK": 0.2, "PBEsol": 0.19}], "agreement": {"margin": 0.1, "all methods": {"on_each_member's_sign": {"agree": 3, "disagree": 0}, "on_each_pair's_order": {"agree": 2, "disagree": 0, "too_close_to_tell": 1}}, "LAK against r²SCAN": {"on_each_member's_sign": {"agree": 3, "disagree": 0}, "on_each_pair's_order": {"agree": 2, "disagree": 0, "too_close_to_tell": 1}, "mean_difference": 0.0, "mean_absolute_difference_as_percent_of_the_mean_size": 2.8, "mean_absolute_difference_in_changes_between_members_as_percent_of_their_mean_size": 9.1}, "PBEsol against r²SCAN": {"on_each_member's_sign": {"agree": 3, "disagree": 0}, "on_each_pair's_order": {"agree": 2, "disagree": 0, "too_close_to_tell": 1}, "mean_difference": -0.01, "mean_absolute_difference_as_percent_of_the_mean_size": 6.9, "mean_absolute_difference_in_changes_between_members_as_percent_of_their_mean_size": 18.2}}}, {"quantity": "the change that the defect makes in an atom's O 1s binding energy, in eV", "methods_and_checks": ["XPS binding energies by ΔSCF in VASP 6.6.1, with plane waves to 420 eV and PAW potentials, in the meta-GGA r²SCAN, the meta-GGA LAK and the GGA PBEsol, each self-consistent. A binding energy is the total energy with one core electron taken from one atom, less the ground state's, with the atoms held. The valence electrons relax about the hole. The hole is spherical and has no spin, and the other core electrons are frozen, so there are no multiplets, spin–orbit splittings, satellites or widths. The structures were relaxed beforehand in our DFT code's r²SCAN. The runs have the one k-point (¼, ¼, 0), 0.2 eV of Gaussian smearing and no spin. The electron goes to the Fermi level, so the cell stays neutral. The hole's periodic images are removed by this study's own model of a Gaussian charge between grounded plates, with the oxide's calculated optical permittivity. The metal's electrons screen the hole, partly on its own atom, whose gain is counted in the bands within about 1 eV of the Fermi level. Holes are made only in the metal and within about 5.5 Å of it, since in so small a cell a further one and its images can pull the oxide's conduction band down to the Fermi level. The defect has the lowest form that a search found near its site, from starts that were built by rule or proposed by learned potentials. It's named as it was built, and its bonds show what it became. Only a few of the added and near atoms have a hole. Most near ones were picked for a bond to an added atom or for the largest change of their potential in our DFT code, so they aren't typical. The Fermi level sets its charge. Its own images are removed by that model too, with the static permittivity and a charge that is fitted to the far atoms' levels. Each binding energy is calculated as a difference from the same line in a gas, and put on an absolute scale by the measured O 1s at 539.9 eV in H₂O (as given in Huang, J. Chem. Theory Comput., 20, 7990, 2024). A shift uses no measured value. Against measurements, this study's HSE06 values (r²SCAN's at metals) were off on average by 0.32 eV (28.4%) in 55 shifts of atoms at interfaces or defects (with the right sign in 50 of the 51 of 0.3 eV or more), 0.33 eV (12.1%) in 16 shifts between layers (with the right sign in 16 of the 16 of 0.3 eV or more) and 0.42 eV (42% of a typical shift of 1 eV) in 38 lines counted from another element's or from a metal's Fermi level. Our marks are 25% with nine right signs in ten for each of the first two groups, and 0.5 eV for the third. By those, the first misses. Without GeO₂'s values, whose miss led us to change Ge's PAW file, the first group was 0.29 eV (26.6%) off, and the first misses. 49 more measured values have no calculated one. A measured peak's assignment to a bonding is itself often inferred, and some were measured on another shell, as Ga's and Ge's 3d. Of the shifts in the first two groups, O's 12 were 0.50 eV (32.1%) off. As a test of the frozen core, HSE06's shifts between gas molecules were set against all-electron ΔSCF in PySCF: O 1s was, on average over 15 shifts, 0.02 eV (1%) off. Each value is one atom's, in one small model, and atoms of one bonding differ by a few tenths of an eV in a glass. The core is frozen but for the hole."], "members": [{"member": "C in place of O (built at O85), 1.3 Å outside the electrode's outer plane at interface 1: O109, 3.7 Å from the defect's centre, with bonds to three Hf", "note": "With the defect, C249 lies 1.4 Å from the site of O85, on which it was put.", "r²SCAN": 0.3, "LAK": 0.32, "PBEsol": 0.26}, {"member": "F in place of O (built at O85), 2.4 Å into the monoclinic HfO₂(010) from the electrode's outer plane at interface 1: O101, 3.6 Å from the defect's centre, with bonds to four Hf", "r²SCAN": 0.18, "LAK": 0.18, "PBEsol": 0.16}, {"member": "H in place of O (built at O85), 1.7 Å into the monoclinic HfO₂(010) from the electrode's outer plane at interface 1: O109, 2.7 Å from the defect's centre, with bonds to three Hf", "r²SCAN": 0.33, "LAK": 0.34, "PBEsol": 0.3}], "agreement": {"margin": 0.1, "all methods": {"on_each_member's_sign": {"agree": 3, "disagree": 0}, "on_each_pair's_order": {"agree": 1, "disagree": 0, "too_close_to_tell": 2}}, "LAK against r²SCAN": {"on_each_member's_sign": {"agree": 3, "disagree": 0}, "on_each_pair's_order": {"agree": 2, "disagree": 0, "too_close_to_tell": 1}, "mean_difference": 0.01, "mean_absolute_difference_as_percent_of_the_mean_size": 3.7, "mean_absolute_difference_in_changes_between_members_as_percent_of_their_mean_size": 13.3}, "PBEsol against r²SCAN": {"on_each_member's_sign": {"agree": 3, "disagree": 0}, "on_each_pair's_order": {"agree": 1, "disagree": 0, "too_close_to_tell": 2}, "mean_difference": -0.03, "mean_absolute_difference_as_percent_of_the_mean_size": 11.1, "mean_absolute_difference_in_changes_between_members_as_percent_of_their_mean_size": 13.3}}}, {"quantity": "the change that the defect makes in an atom's Pt 4f binding energy, in eV", "methods_and_checks": ["XPS binding energies by ΔSCF in VASP 6.6.1, with plane waves to 420 eV and PAW potentials, in the meta-GGA r²SCAN, the meta-GGA LAK and the GGA PBEsol, each self-consistent. A binding energy is the total energy with one core electron taken from one atom, less the ground state's, with the atoms held. The valence electrons relax about the hole. The hole is spherical and has no spin, and the other core electrons are frozen, so there are no multiplets, spin–orbit splittings, satellites or widths. The structures were relaxed beforehand in our DFT code's r²SCAN. The runs have the one k-point (¼, ¼, 0), 0.2 eV of Gaussian smearing and no spin. The electron goes to the Fermi level, so the cell stays neutral. The hole's periodic images are removed by this study's own model of a Gaussian charge between grounded plates, with the oxide's calculated optical permittivity. The metal's electrons screen the hole, partly on its own atom, whose gain is counted in the bands within about 1 eV of the Fermi level. Holes are made only in the metal and within about 5.5 Å of it, since in so small a cell a further one and its images can pull the oxide's conduction band down to the Fermi level. The defect has the lowest form that a search found near its site, from starts that were built by rule or proposed by learned potentials. It's named as it was built, and its bonds show what it became. Only a few of the added and near atoms have a hole. Most near ones were picked for a bond to an added atom or for the largest change of their potential in our DFT code, so they aren't typical. The Fermi level sets its charge. Its own images are removed by that model too, with the static permittivity and a charge that is fitted to the far atoms' levels. Each binding energy is calculated as a difference from the same line in a gas. A shift uses no measured value. Against measurements, this study's HSE06 values (r²SCAN's at metals) were off on average by 0.32 eV (28.4%) in 55 shifts of atoms at interfaces or defects (with the right sign in 50 of the 51 of 0.3 eV or more), 0.33 eV (12.1%) in 16 shifts between layers (with the right sign in 16 of the 16 of 0.3 eV or more) and 0.42 eV (42% of a typical shift of 1 eV) in 38 lines counted from another element's or from a metal's Fermi level. Our marks are 25% with nine right signs in ten for each of the first two groups, and 0.5 eV for the third. By those, the first misses. Without GeO₂'s values, whose miss led us to change Ge's PAW file, the first group was 0.29 eV (26.6%) off, and the first misses. 49 more measured values have no calculated one. A measured peak's assignment to a bonding is itself often inferred, and some were measured on another shell, as Ga's and Ge's 3d. As a test of the frozen core, HSE06's shifts between gas molecules were set against all-electron ΔSCF in PySCF: Pt 4f was, in one shift, 0.19 eV (4%) too large. Each value is one atom's, in one small model, and atoms of one bonding differ by a few tenths of an eV in a glass. The core is frozen but for the hole."], "members": [{"member": "C in place of O (built at O85), 1.3 Å outside the electrode's outer plane at interface 1: Pt73, bonded to the added C, with bonds to six Pt, one C and one Hf", "note": "With the defect, C249 lies 1.4 Å from the site of O85, on which it was put.", "r²SCAN": 0.33, "LAK": 0.39, "PBEsol": 0.3}, {"member": "F in place of O (built at O85), 2.4 Å into the monoclinic HfO₂(010) from the electrode's outer plane at interface 1: Pt73, 2.7 Å from the defect's centre, with bonds to nine Pt", "r²SCAN": -0.47, "LAK": -0.48, "PBEsol": -0.42}, {"member": "H in place of O (built at O85), 1.7 Å into the monoclinic HfO₂(010) from the electrode's outer plane at interface 1: Pt73, bonded to the added H, with bonds to nine Pt and one H", "r²SCAN": 0.41, "LAK": 0.44, "PBEsol": 0.36}], "agreement": {"margin": 0.1, "all methods": {"on_each_member's_sign": {"agree": 3, "disagree": 0}, "on_each_pair's_order": {"agree": 2, "disagree": 0, "too_close_to_tell": 1}}, "LAK against r²SCAN": {"on_each_member's_sign": {"agree": 3, "disagree": 0}, "on_each_pair's_order": {"agree": 2, "disagree": 0, "too_close_to_tell": 1}, "mean_difference": 0.0267, "mean_absolute_difference_as_percent_of_the_mean_size": 8.3, "mean_absolute_difference_in_changes_between_members_as_percent_of_their_mean_size": 8.0}, "PBEsol against r²SCAN": {"on_each_member's_sign": {"agree": 3, "disagree": 0}, "on_each_pair's_order": {"agree": 2, "disagree": 0, "too_close_to_tell": 1}, "mean_difference": -0.01, "mean_absolute_difference_as_percent_of_the_mean_size": 10.7, "mean_absolute_difference_in_changes_between_members_as_percent_of_their_mean_size": 11.4}}}]}